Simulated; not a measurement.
{"formula": "CsTlPo2", "space_group": "I4/mcm", "property": "Bader charges", "method": {"name": "r²SCAN+rVV10, with Bader's analysis of the density", "program": "our DFT code", "known_error": "In our tests on over 100 crystals, our DFT code's and VASP's mean charges of an element differed by 0.01 e in the median, and by about 0.3 e at most, in perchlorates, where our DFT code's match a calculation with all the electrons."}, "notes": ["A Bader charge is not an oxidation state: in a salt it's usually smaller, and in an alloy it also counts how the atoms share the space.", "Our own script averages the atoms' charges, and gives any maximum of the density on a bond between two like atoms of a non-metal or metalloid to those atoms.", "The values leave out spin–orbit coupling.", "The remaining notes are on the crystal's structure and ground state.", "Nearly all the compounds of Po from which the hull is built are copies of like elements' compounds, so a missing competing phase is likelier than usual.", "Without spin–orbit coupling, the gap in r²SCAN+rVV10 of a compound of Pb, Bi or Po can be far wider than the real one, as it is in PbTe and Bi₂Te₃.", "With spin–orbit coupling a gap in r²SCAN+rVV10 is usually too narrow, so it needn't be nearer the real one than the gap without."], "values": {"mean_charges_e": {"Cs": 0.73, "Tl": 0.34, "Po": -0.53}, "mean_basin_volumes_Å3": {"Cs": 36.5, "Tl": 30.3, "Po": 49.7}}, "structure": {"cell": {"a": 9.272, "c": 7.734}, "sites": [["Cs", "4a", 0, 0, 0.25], ["Tl", "4b", 0, 0.5, 0.25], ["Po", "8h", 0.1743, 0.6743, 0]], "relaxed_in": "r²SCAN+rVV10", "starting_structure": "a guess, made by putting other elements into a structure that a learned potential had relaxed, and scaling its cell"}, "ground_state": {"method": "r²SCAN+rVV10", "program": "our DFT code", "energy_above_hull_meV_per_atom": 48, "magnetic_order": "none"}, "notes_on_the_results": {"notes": ["The remaining notes are on the crystal's structure and ground state.", "Spin–orbit coupling takes the ground state's density of states at the Fermi level from 0.00 to 0.09 per eV per atom."]}, "run_times": {"this_property": ["Our DFT code, r²SCAN+rVV10 single point with Bader charges (8 atoms, 5×5×5 k-mesh): 44 s on 4 vCPUs (Intel Xeon)."]}}